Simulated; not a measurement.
{"formula": "PtCrO2", "space_group": "R-3m", "property": "orbital make-up of the electronic states", "method": {"name": "r²SCAN+U (U = 1 eV on Cr), with Löwdin's projections of the states", "program": "our DFT code", "known_error": "In our tests on eleven compounds of Cr to Ni, VASP's U, which acts on other orbitals than our DFT code's, gave the d states 1 to 9 points more of the valence edge, in one made the lowest empty state another band's, and moved the d states' centre up by up to 0.4 eV and the anion's p down by up to 0.6 in the five where those were compared, while another choice of orbitals often changes a share by 10 to 60% of itself."}, "notes": ["Our DFT code projects the states on free atoms' orbitals, made orthogonal by Löwdin's method, and our own script averages over energy, so counts and shares are approximate.", "A shell's centre is the mean energy of the middle 80% of its filled states, over all its element's atoms, and its marks are the means around their 10% and 90% points. Its count includes its share of the bonds, so a formally empty shell has one too.", "What a shell has below the lowest energy that is counted, as in the 2s bands of N, O and F, is left out, so its count can be short.", "Energies are from the Fermi level, and states are counted down to −12 eV. A shell may have gaps between its marks, so its centre is a mean and needn't be a level. Weight in a distant band can pull a mark far out, and the centre too.", "The U lowers the filled states of the shell that it acts on and raises the empty ones, so these figures depend on its size.", "Densities of states are of both spins, and are converged to about 5%, except beside narrow peaks and in dips. Those at the Fermi level are averaged over about 0.1 eV, so beside a steep edge they take in its tail.", "The rest of the states lies in shells that aren't named, such as most elements' outer s, or in no orbital, as between the atoms. Most metals' empty p shells aren't projected on, so their neighbours' counts and shares take in part of that weight.", "These states are calculated without spin–orbit coupling, which would split Pt 5d.", "The remaining notes are on the crystal's structure and ground state.", "A non-collinear magnetic order, of which none was calculated, may be lower.", "r²SCAN+U can choose the wrong magnetic order, or give one to a crystal that really has none."], "caution": "The crystal's structure or ground state is in some doubt; see the notes after the results.", "structure": {"cell": {"a": 2.911, "c": 18.249}, "sites": [["Pt", "3a", 0, 0, 0], ["Cr", "3b", 0, 0, 0.5], ["O", "6c", 0, 0, 0.1103]], "relaxed_in": "r²SCAN+U (U = 1 eV on Cr)", "starting_structure": "a calculated one from the Materials Project"}, "values": {"filled_shells": {"Pt 5d": {"electrons_per_atom": 8.6, "centre_eV": -2.96, "lower_mark_eV": -6.2, "upper_mark_eV": -1.1}, "Cr 3d": {"electrons_per_atom": 4.1, "centre_eV": -3.84, "lower_mark_eV": -7.6, "upper_mark_eV": -1.8}, "O 2p": {"electrons_per_atom": 5.0, "centre_eV": -5.97, "lower_mark_eV": -8.1, "upper_mark_eV": -2.8}}, "states_at_the_fermi_level_per_eV_per_atom": 0.1, "mean_states_per_eV_per_atom_in_ranges_from_the_fermi_level": {"−1.5 to 0 eV": 0.36, "−0.3 to 0 eV": 0.14, "0 to 0.3 eV": 0.098, "0 to 1.5 eV": 0.17}, "shares_at_the_fermi_level_percent": {"Pt 5d": 76, "O 2p": 5, "Cr 3d": 2, "the rest": 18}, "states_at_the_fermi_level_per_eV_per_atom_of_its_element": {"Pt 5d": 0.31, "Cr 3d": 0.007, "O 2p": 0.01}}, "ground_state": {"method": "r²SCAN+U", "program": "our DFT code", "energy_above_hull_meV_per_atom": 0, "magnetic_order": "antiferromagnetic"}, "notes_on_the_results": {"notes": ["Within 1.5 eV of the Fermi level the density of states, per eV and atom and averaged over about 0.1 eV, is highest (1.01) at the lower end of that range. Unaveraged, it is under 0.002, as in a gap or a very light band, from about +1.35 to +1.65 eV.", "The remaining notes are on the crystal's structure and ground state.", "In its magnetic order, a distortion strains the crystal by up to 0.4% and shifts atoms by up to 0.02 Å, which is averaged out in the structure that is given.", "The electrons with a U may settle in several states, and this is the lowest that a search found in this cell.", "The crystal comes out as a metal with its U, which suits insulators: a U favours moments, and an order of charges or orbitals that would open a gap can be missed."]}, "run_times": {"this_property": ["Our DFT code, r²SCAN+U single point with density of states (16 atoms, 252 k-points, 1,848-point k-mesh for the density of states, spin-polarised): 4.1 min on 16 vCPUs (Intel Xeon)."]}}